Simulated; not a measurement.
{"property": "capture of carriers at a defect's level", "host": "monoclinic HfO₂", "formula": "HfO2", "space_group": "P2_1/c", "defect": "S on a site of O next to Zr on a site of Hf", "symbol": "S_O–Zr_Hf", "level": "(+3/+2)", "lies_on": "site 2 of O's 2 kinds (3 Hf at a mean 2.08 Å in the crystal)", "series": ["Capture at the levels of S_O–Zr_Hf in monoclinic HfO₂", "Capture at the (+3/+2) level of S_O in monoclinic HfO₂, alone and with a neighbouring defect", "Capture at the (+3/+2) level of Zr_Hf in monoclinic HfO₂, alone and with a neighbouring defect"], "method": "Every value is calculated by DFT, and not measured, in our plane-wave PAW DFT code. Each is under its method's name: the screened hybrid HSE06; DD-r²SCAN, which is r²SCAN with a share of 1/ε∞ = 0.22 of unscreened exact exchange; the middle-range hybrid HISS; or plain r²SCAN, whose gap is too narrow. The cell has 144 sites, on r²SCAN's lattice, with one mean-value k-point and smooth cutoffs centred on 510 eV (HSE06 and HISS) and 540 eV (DD-r²SCAN and r²SCAN). Each charge's start came from a search of many sites, shapes and spins in r²SCAN and HSE06, on an earlier build. HSE06 relaxed those starts. To find two states that a downhill path joins, one charge's structure is then given the other charge and relaxed. Each method relaxed both states at those spins, and followed each along the line through the minima, with closed shells kept unpolarised. Lower electronic states were searched for at both minima's structures, and not at the other points. The points take a looser SCF tolerance than the default, which moved a test's energy by under 0.2 meV. Where the carrier leaves its orbital on the defect, the difference of the two curves is extended as a straight line. Levels have Kumagai and Oba's correction (Phys. Rev. B 89, 195205), and count from that method's own band edges. The ions beyond the cell are added, as a second vibration that a point charge displaces, to the relaxation energies, Huang–Rhys factors, light, barriers and cross-sections. Cross-sections follow Alkauskas, Yan and Van de Walle (Phys. Rev. B 90, 075202), on each method's anharmonic curves. All take HSE06's electron–phonon coupling with the bands within 26 meV of the edge, uncorrected for the cell's charge, and a point charge's Sommerfeld factor at HSE06's harmonic mean mass. That analysis is by our own code. There is no spin–orbit coupling, dispersion term, vibrational entropy or narrowing of the gap by vibrations.", "lab_check": {"result": "This kind missed most of the marks that were set before it was compared with measurements. Only its levels passed. The figures are HSE06's, mostly for Si, Ge and GaN, and no gate oxide or silicon nitride was checked.", "levels": "Passed in HSE06 and DD-r²SCAN, and missed in the other two. 55 of 57 were found, and missed by 0.13 eV on average (10% of the gap), and by up to 0.67. DD-r²SCAN's missed by 0.13, HISS's by 0.18 and r²SCAN's by 0.28. Differences within a host missed by 0.14 eV, which is 90% of their mean size, though those over 0.2 eV had the right sign in 93% of pairs. The only three in oxides (Ga₂O₃ and ZnO) were all about 0.4 eV too shallow (34 to 71% of their depth). HSE06's gaps of GaN and AlN are 8% too narrow, and the other hybrids' 5 to 16% too wide. Oxides' gaps may be further off.", "relaxation_energies": "Missed. 20 were too large by 0.17 eV on average (53% of the measured mean), as an offset and not a factor, and the other hybrids' were larger still. In GaN about 0.07 eV of that comes from how the measured ones are defined. Changes within a host were good to 28%, and those over 0.1 eV had the right sign in 96% of pairs. Ten phonon energies were 37% too low, largely as they leave out the ions beyond the cell.", "light": "Missed. All 16 energies were too low, by 0.45 eV on average (17%; DD-r²SCAN's missed by 12% and HISS's by 11%) and by up to 1.3 in ZnO, though changes over 0.2 eV within a host all had the right sign. Ten widths in GaN were within 11% on average, but their order was unreliable.", "cross_sections": "Missed badly. 30 of 44 got a value. The 16 that release under three times their relaxation energy were off by a median factor of 10, and by up to 10⁵. The other 14 were off by a median factor of about 6,000, and by up to 10¹⁰ or more, nearly all too low, as were all 7 at attractive centres.", "barriers": "Missed. The cross-sections' own had a value for only 11, which missed by 0.02 eV on average, or as much as their size. Of the 16 classical barriers on the curves, 8 were under 0.1 eV, and the rest were 0.12 to 2.3 eV. So a high barrier or a small cross-section here doesn't show that the real capture is slow."}, "known_error": "A random sample, of 69 levels of 25 defects, was repeated in HSE06 in a cell about twice as large, at one k-point. In gaps over 2 eV the levels moved by 0.3% of the gap on average, the relaxation energies by 1.5% of their mean and the barriers by 5% of theirs. In narrower gaps those were 1.3%, 7% and 27%, the last mostly in a few cases. Cross-sections typically moved under twofold, but at worst by over 10⁵ (in Ge). By the later, fuller set of those repeats, about one in nine distances between the minima, and one in seven Huang–Rhys factors, moved by 10% or more. Searching 26 crossings in all coordinates changed their barriers by about 20% of their mean, and lowered 5 by over 0.1 eV. In a small cell, VASP's HSE06 repeated 172 sums of the two relaxation energies to 0.3% of their mean in the wider gaps, and to 0.5% in the narrower. In one more it ended in another electronic state, and was 55% higher. A barrier that rests on an extended curve is rough. Searching 61 defects again, with three times the random moves, found a lower state at 7 of their 183 stable charges (4%).", "definitions": "Q is the mass-weighted distance along the straight line from the higher charge's minimum (x = 0) to the lower's (x = 1). A charge's relaxation energy is its energy at the other's structure above its own minimum. Its phonon energy is from the cell's curvature along Q about that minimum, and its Huang–Rhys factor counts the phonons in its relaxation. A barrier on the curves is the least classical energy at which the two states meet, with the carrier at its band's edge. Tunnelling or a crossing off the line can make a real activation energy far lower, and a repulsive centre's field adds to it. Marcus's is (released − λ)²/4λ, for the mean relaxation energy λ, where the two are within twofold. A capture is inverted if it releases more than the final charge's relaxation energy. Light's energies are vertical ones, between the level and that band's edge. They're given where they lie in the gap and both charges keep the carrier on the defect, and don't show that it glows. A width is at half height, for a Gaussian. It takes one vibration along the line for all those in the cell, and so is narrower than they would give wherever soft and stiff ones both take part. A cross-section is for direct capture by many phonons alone, into one final structure, and is the coefficient over √(3kT/m), with the density-of-states mass. It leaves out capture through excited or hydrogen-like states, other vibrations, Auger capture and light, so a real one can be far larger. The carrier is taken to be in its band, though many oxides trap holes by themselves. A host's atom between the sites, with an empty site beside it, has sometimes just swung aside by about 1 Å, with its bonds whole. A small v is a vacancy.", "notes_with_values_in_HSE06_unless_they_name_another_method": ["In this host HSE06 traps a hole with no defect, about 0.11 eV from its band's edge. So a defect binds one only by as much as its level is deeper than that.", "Some of these results are doubtful; see the notes after them."], "band_gap_eV": {"HSE06": 5.72, "DD-r²SCAN": 6.58, "HISS": 6.58, "r²SCAN": 4.59}, "level_above_valence_band_eV": {"HSE06": 0.86, "DD-r²SCAN": 1.27, "HISS": 1.28, "r²SCAN": 0.21}, "distance_between_the_minima_u½Å": {"HSE06": 3.91, "DD-r²SCAN": 3.89, "HISS": 4.28, "r²SCAN": 3.44}, "longest_move_of_an_atom_Å": {"HSE06": 0.39, "DD-r²SCAN": 0.38, "HISS": 0.43, "r²SCAN": 0.33}, "part_of_each_relaxation_energy_from_ions_beyond_the_cell_eV": 0.28, "states": [{"charge": 3, "net_spin_μB": 1, "structure_in_HSE06": "One S lies between the sites, with 2 O at 1.75 to 1.86 Å, 2 Hf at 2.49 to 2.61 Å and 1 Zr at 2.75 Å. One Zr lies on a 7-fold site of Hf, with 6 O at 2.02 to 2.27 Å and 1 S at 2.75 Å. A 3-fold site of O is empty, 1.50 Å from the S and 2.29 Å from the Zr. Those two atoms are 2.75 Å apart.", "relaxation_is_a_rough_one_from_an_extended_curve_in": "r²SCAN", "relaxation_energy_eV": {"HSE06": 1.13, "DD-r²SCAN": 1.2, "HISS": 1.29, "r²SCAN": 0.92}, "phonon_energy_meV": {"HSE06": 27, "DD-r²SCAN": 27, "HISS": 31, "r²SCAN": 24}, "Huang_Rhys_factor": {"HSE06": 35.0, "DD-r²SCAN": 38.0, "HISS": 36.0, "r²SCAN": 30.0}}, {"charge": 2, "net_spin_μB": 0, "structure_in_HSE06": "One S lies between the sites, with 1 O at 1.68 Å, 1 Zr at 2.49 Å and 2 Hf at 2.52 to 2.60 Å. One Zr lies on a 7-fold site of Hf, with 6 O at 2.02 to 2.28 Å and 1 S at 2.49 Å. A 3-fold site of O is empty, 1.34 Å from the S and 2.31 Å from the Zr. Those two atoms are 2.49 Å apart.", "relaxation_energy_eV": {"HSE06": 1.54, "DD-r²SCAN": 1.63, "HISS": 1.81, "r²SCAN": 1.3}, "phonon_energy_meV": {"HSE06": 29, "DD-r²SCAN": 30, "HISS": 30, "r²SCAN": 28}, "Huang_Rhys_factor": {"HSE06": 47.0, "DD-r²SCAN": 49.0, "HISS": 54.0, "r²SCAN": 39.0}}], "electron_capture": {"reaction": "S_O–Zr_Hf(+3) + e⁻ → S_O–Zr_Hf(+2)", "centre": "attractive", "energy_released_eV": {"HSE06": 4.86, "DD-r²SCAN": 5.31, "HISS": 5.3, "r²SCAN": 4.38}, "barrier_on_the_curves_eV": {"HSE06": "over 2.5", "DD-r²SCAN": "over 2.5", "HISS": "over 2.5", "r²SCAN": "over 2.5"}, "Marcus's_barrier_eV": {"HSE06": 2.33, "DD-r²SCAN": "over 2.5", "HISS": 2.26, "r²SCAN": 2.4}, "emitted_light_eV": {"HSE06": 3.32, "DD-r²SCAN": 3.68, "HISS": 3.49, "r²SCAN": 3.08}, "its_width_at_0_K_eV": {"HSE06": 0.52, "DD-r²SCAN": 0.55, "HISS": 0.52, "r²SCAN": 0.53}, "absorbed_light_that_frees_the_carrier_eV": {"DD-r²SCAN": 6.5}, "doubts_on_the_cross_section": "In HSE06 the capture releases over three times its relaxation energy, where one vibration gives far too little, and other routes usually take over. An attractive centre often captures much faster through its hydrogen-like states.", "direct_multiphonon_cross_section_at_300_K_cm²": {"HSE06": "under 1e-24", "DD-r²SCAN": "under 1e-24", "HISS": "under 1e-24", "r²SCAN": "under 1e-24"}, "in_HSE06": {"coupling_eV_per_u½Å": 0.02, "coupling_taken_at": "S_O–Zr_Hf(+2)", "Sommerfeld_factor_at_300_K": 31.0}}, "hole_capture": {"reaction": "S_O–Zr_Hf(+2) + h⁺ → S_O–Zr_Hf(+3)", "centre": "repulsive", "energy_released_eV": {"HSE06": 0.86, "DD-r²SCAN": 1.27, "HISS": 1.28, "r²SCAN": 0.21}, "barrier_rests_on_an_extended_curve_in": "DD-r²SCAN", "barrier_on_the_curves_eV": {"HSE06": 0.02, "DD-r²SCAN": 0.0, "HISS": 0.0}, "Marcus's_barrier_eV": {"HSE06": 0.04, "DD-r²SCAN": 0.0, "HISS": 0.01, "r²SCAN": 0.18}, "emitted_light_eV": {"DD-r²SCAN": 0.08}, "absorbed_light_that_frees_the_carrier_eV": {"HSE06": 2.4, "DD-r²SCAN": 2.9, "HISS": 3.09, "r²SCAN": 1.51}, "doubts_on_the_cross_section": "A point charge overstates the repulsion of so heavy or weakly screened a carrier.", "direct_multiphonon_cross_section_at_300_K_cm²": {"HSE06": 1.1e-22, "DD-r²SCAN": 2.4e-22, "HISS": 3e-22, "r²SCAN": "under 1e-24"}, "its_range_among_the_hybrids_in_decades": 0.4, "in_HSE06": {"coupling_eV_per_u½Å": 0.0008, "coupling_taken_at": "S_O–Zr_Hf(+3)", "Sommerfeld_factor_at_300_K": 6.9e-06, "coefficient_at_300_K_cm³_per_s": 7.4e-16, "cross_section_cm²": {"150 K": 3e-24, "450 K": 5.9e-22}, "its_activation_energy_near_300_K_eV": 0.12}}, "agreement_between_methods": {"the_level_lies": {"in the gap's lower half": "HSE06, DD-r²SCAN, HISS and r²SCAN"}, "the_lower_barrier_on_the_curves_is": {"the hole's": "HSE06, DD-r²SCAN, HISS and r²SCAN"}, "the_electron's_capture_is": {"inverted": "HSE06, DD-r²SCAN, HISS and r²SCAN"}, "the_hole's_capture_is": {"not inverted": "HSE06, HISS and r²SCAN", "inverted": "DD-r²SCAN"}, "range_of_λ_among_the_hybrids_as_percent_of_its_mean": 15}, "atoms_in_HSE06": {"orbital_that_takes_the_carrier": "By Löwdin's projections at x = 0.5 and one k-point, which can make like atoms differ, it has 38% on S1 (mostly p), 25% on O2 (mostly p), 8% on O1 (mostly p) and 6% on Zr1 (mostly d), and 2% on the half of the atoms that is furthest from the defect.", "bonds_and_near_distances_that_change_most_Å_from_+3_to_+2": ["O2–S1 1.865 → 2.523", "S1–Zr1 2.754 → 2.489", "Hf5–S1 3.355 → 3.606", "Hf4–S1 3.315 → 3.481", "Hf5–O2 2.277 → 2.130", "Hf6–S1 3.430 → 3.307"], "columns": "atom | place at x = 0, in Å from the defect's middle | move to x = 1, in Å | moments at x = 0 and 1, in μB | Bader charges likewise", "nearest_atoms": ["S1 | 0.36 1.03 0.65 | -0.08 -0.29 -0.06 | 0.40 0.00 | 0.27 -0.07", "Zr1 | -0.83 -1.38 0.04 | -0.02 -0.03 -0.02 | 0.05 0.00 | 2.68 2.63", "O1 | 0.22 -0.32 1.75 | -0.05 -0.10 0.04 | 0.14 0.00 | -1.22 -1.25", "O2 | 0.94 2.76 0.30 | 0.21 0.31 -0.09 | 0.21 0.00 | -1.18 -1.34", "O3 | 1.03 -2.13 0.24 | -0.01 -0.05 0.01 | 0.01 0.00 | -1.35 -1.36", "O4 | -1.78 -2.71 1.23 | -0.02 -0.03 0.01 | 0.01 0.00 | -1.37 -1.38", "O5 | -1.41 -2.70 -1.40 | -0.01 -0.02 -0.02 | 0.00 0.00 | -1.38 -1.39", "O6 | -1.59 -0.13 -1.55 | -0.07 -0.03 -0.04 | 0.01 0.00 | -1.41 -1.41", "O7 | -2.25 -0.07 1.06 | -0.04 -0.02 0.00 | 0.00 0.00 | -1.40 -1.40", "Hf1 | -0.29 1.08 -2.69 | -0.02 -0.02 0.01 | 0.01 0.00 | 2.75 2.75", "Hf2 | 2.56 1.43 -0.46 | -0.09 0.07 0.07 | 0.01 0.00 | 2.68 2.69", "O8 | 1.47 2.00 -2.17 | -0.02 -0.02 -0.01 | 0.00 0.00 | -1.37 -1.37", "O9 | 0.54 2.16 2.96 | 0.02 -0.02 -0.02 | 0.05 0.00 | -1.33 -1.35", "Hf3 | -1.24 1.09 2.71 | 0.03 0.01 -0.03 | 0.02 0.00 | 2.75 2.74", "Hf4 | -0.79 4.08 0.02 | 0.12 -0.04 0.00 | 0.01 0.00 | 2.77 2.78", "Hf5 | 1.78 3.62 2.23 | -0.01 -0.01 -0.05 | 0.01 0.00 | 2.79 2.77", "Hf6 | 1.89 -1.63 2.19 | 0.01 -0.03 0.01 | 0.01 0.00 | 2.77 2.76"]}, "curves_in_HSE06": {"columns": "x | Q in u½Å | the cell's energy in eV above its own minimum, of S_O–Zr_Hf(+3) | of S_O–Zr_Hf(+2). Brackets mark a point that the curve leaves out, as one charge's electrons are changing their state there or before it, and a dash one that wasn't obtained.", "points": ["-0.78 | -3.06 | 2.698 | 5.527", "-0.65 | -2.55 | 1.482 | 4.082", "-0.49 | -1.93 | 0.637 | 2.936", "-0.39 | -1.52 | 0.335 | 2.431", "0.00 | 0.00 | 0.000 | 1.253", "0.25 | 0.98 | 0.063 | 0.746", "0.50 | 1.96 | 0.225 | 0.351", "0.75 | 2.94 | 0.484 | 0.092", "1.00 | 3.91 | 0.849 | 0.000", "1.31 | 5.14 | (1.385) | 0.153", "1.61 | 6.32 | – | 0.611", "1.92 | 7.52 | – | 1.412", "2.23 | 8.74 | – | 2.618"]}, "host_crystal": {"primitive_cell_Å": ["5.1136 0.0000 -0.0068", "0.0000 5.1816 0.0000", "-0.8647 0.0000 5.2237"], "supercell_matrix": [[-1, 2, -1], [1, 2, 1], [2, -1, -1]], "nearest_image_Å": 12.4, "means_over_directions_in_r²SCAN": {"optical_permittivity": 4.55, "static_permittivity": 17.6, "mean_longitudinal_optical_phonon_meV": 83}, "masses_of_one_band_and_valley_in_HSE06": {"electron": {"density_of_states": 1.6, "harmonic_mean": 1.3}, "hole": {"density_of_states": 3.1, "harmonic_mean": 2.7}}}, "notes_on_the_results": {"notes_with_values_in_HSE06_unless_they_name_another_method": ["This S_O–Zr_Hf(+3) lies 0.02 eV above the lowest that was found at that charge. The level between the two charges' lowest states is at 0.88 eV from the valence band's edge.", "In S_O–Zr_Hf(+3), S has left its site.", "S_O–Zr_Hf(+3) is never the lowest charge (a negative U), by at least 0.55 eV: +4 and +2 are equal at 1.43 eV from the valence band's edge.", "In S_O–Zr_Hf(+2), S has left its site.", "When the lowest S_O–Zr_Hf(+3) was given an electron, it relaxed to a state 0.18 eV above the lowest S_O–Zr_Hf(+2)."]}, "run_times": ["HSE06 relaxation and search for lower electronic states in our DFT code, 4 runs (144 atoms): 33 to 45 s each on one H100.", "HSE06 in our DFT code: both charges' relaxations, the points of both curves, and the searches for lower electronic states (144 atoms): 253 s on one H100.", "HSE06 relaxation of the perfect supercell, and band edges in the primitive cell, in our DFT code (144 atoms): 19 s on one H200.", "HSE06 electron–phonon couplings with the band edges in our DFT code (144 atoms): 157 s on one H100.", "DD-r²SCAN in our DFT code: both charges' relaxations, the points of both curves, and the searches for lower electronic states (144 atoms): 349 s on one H100.", "DD-r²SCAN relaxation of the perfect supercell, and band edges in the primitive cell, in our DFT code (144 atoms): 17 s on one H200.", "HISS in our DFT code: both charges' relaxations, the points of both curves, and the searches for lower electronic states (144 atoms): 305 s on one H100.", "HISS relaxation of the perfect supercell, and band edges in the primitive cell, in our DFT code (144 atoms): 49 s on one H200.", "r²SCAN in our DFT code: both charges' relaxations, the points of both curves, and the searches for lower electronic states (144 atoms): 1,190 s on 32 vCPUs (AMD EPYC 9755).", "r²SCAN relaxation of the perfect supercell, and band edges in the primitive cell, in our DFT code (144 atoms): 20 s on 32 vCPUs (AMD EPYC)."]}